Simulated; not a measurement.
{"formula": "KGaAl2Br8", "space_group": "R-3", "property": "electric field gradients and quadrupole couplings", "method": {"name": "r²SCAN+rVV10", "program": "dft", "known_error": "In our tests on 74 crystals, 83 quadrupole couplings of various elements lay typically 10% from the measured ones, and within 25% four times in five, though small ones can be far off."}, "notes": ["The gradients are for atoms at rest. Vzz is the tensor's principal value of largest size. A coupling is the size of eQVzz/h, for the isotope's tabulated quadrupole moment Q (Stone, IAEA, INDC(NDS)-0833, 2021). A site's number counts its element's sites in the structure's order.", "The remaining notes are on the crystal's structure and ground state.", "The gap of a halide in r²SCAN+rVV10 is typically 25 to 35% too narrow, by our tests."], "values": {"sites": {"K": {"Vzz_1e21_V_per_m2": -0.54, "asymmetry": 0.0, "isotope": "39K", "quadrupole_coupling_size_MHz": 0.783, "highest_NQR_line_MHz": 0.392}, "Ga": {"Vzz_1e21_V_per_m2": -0.128, "asymmetry": 0.0, "isotope": "69Ga", "quadrupole_coupling_size_MHz": 0.53, "highest_NQR_line_MHz": 0.265}, "Al": {"Vzz_1e21_V_per_m2": -0.27, "asymmetry": 0.0, "isotope": "27Al", "quadrupole_coupling_size_MHz": 0.948, "highest_NQR_line_MHz": 0.284}, "Br1": {"Vzz_1e21_V_per_m2": 26.0, "asymmetry": 0.0, "Vzz_axis": "along c (towards a neighbouring Al)", "isotope": "79Br", "quadrupole_coupling_size_MHz": 194, "highest_NQR_line_MHz": 97.1}, "Br2": {"Vzz_1e21_V_per_m2": 25.8, "asymmetry": 0.41, "Vzz_axis": "towards a neighbouring Al", "isotope": "79Br", "quadrupole_coupling_size_MHz": 192, "highest_NQR_line_MHz": 98.8}}}, "structure": {"cell": {"a": 6.852, "c": 28.527}, "sites": [["K", "3a", 0, 0, 0], ["Ga", "3b", 0, 0, 0.5], ["Al", "6c", 0, 0, 0.2557], ["Br", "6c", 0, 0, 0.3362], ["Br", "18f", -0.0058, 0.3716, 0.4373]], "relaxed_in": "r²SCAN+rVV10", "starting_structure": "a calculated one from the Alexandria database"}, "ground_state": {"method": "r²SCAN+rVV10", "program": "dft", "energy_above_hull_meV_per_atom": 23, "magnetic_order": "none"}, "notes_on_the_results": {"notes": ["By Löwdin's projections, Br1's p orbital along the axis of Vzz holds 1.63 electrons, and the two across it 1.90 each on average; Br2's p orbital along the axis of Vzz holds 1.62 electrons, and the two across it 1.88 each on average. These counts move charge from anions to cations, so they compare only between sites with like neighbours, and to about 0.03 electron. In our tests such counts followed large changes of a gradient, but not always those of about 10%."]}, "run_times": {"this_property": ["r²SCAN+rVV10 single point with electric field gradients (12 atoms, 108 k-points): 32 s on 4 vCPUs (Intel Xeon).", "r²SCAN+rVV10 single point (12 atoms, 108 k-points): 38 s on 4 vCPUs (Intel Xeon).", "Together these used 4.7 vCPU-minutes."]}}